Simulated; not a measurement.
{"formula": "CrRuRh2", "space_group": "Pmm2", "property": "plasma frequency and Fermi velocity", "method": {"name": "r²SCAN", "program": "The DFT code and BoltzTraP2 26.3.1", "known_error": "In our tests on 28 metals, its plasma frequencies missed the measured ones by 13% in the median and were mostly too high, most of all in the magnets Fe and FeSn, at 1.7 and 2.6 times the measured."}, "notes": ["BoltzTraP2 interpolated the bands from 828 irreducible k-points. The sums over the Fermi surface are at 300 K, without spin–orbit coupling. The plasma frequency is Drude's, unscreened. All electrons are taken to have one mean free path λ, which isn't calculated. Correlations that make electrons heavier are left out.", "These are the figures of the magnetic order that is given, and can change much with that order.", "The remaining notes are on the crystal's structure and ground state.", "r²SCAN puts the magnetic metals Cr, Fe and Co too low in energy beside many of their compounds, so one that has been made can seem unstable, most of all where that element is among its competing phases.", "r²SCAN can give a metal moments that are too large, or that the real one lacks, and can choose the wrong order."], "values": {"plasma_frequency_eV": 4.62, "rms_fermi_velocity_1e5_m_per_s": 3.67, "resistivity_times_mean_free_path_1e-16_ohm_m2": 9.27, "lowest_plasma_frequency_eV": 3.32, "highest_plasma_frequency_eV": 5.58, "resistivity_times_mean_free_path_along_best_axis_1e-16_ohm_m2": 6.54, "resistivity_times_mean_free_path_along_worst_axis_1e-16_ohm_m2": 14.7}, "structure": {"cell": {"a": 2.696, "b": 4.277, "c": 4.674}, "sites": [["Cr", "1a", 0, 0, 0], ["Ru", "1b", 0, 0.5, 0.3304], ["Rh", "1c", 0.5, 0, 0.4901], ["Rh", "1d", 0.5, 0.5, 0.837]], "relaxed_in": "r²SCAN", "starting_structure": "a calculated one from the Alexandria database"}, "ground_state": {"method": "r²SCAN", "program": "dft", "energy_above_hull_meV_per_atom": 27, "magnetic_order": "antiferromagnetic"}, "notes_on_the_results": {"notes": ["The plasma frequency is 5.58 eV along a, 4.67 along c and 3.32 along b, with a root mean square of 4.62. On their own k-mesh, these sums have 0.82 states per eV and atom at the Fermi level.", "The resistivity times λ is 6.54 × 10⁻¹⁶ Ω m² along a, 9.74 along c and 14.7 along b, with a harmonic mean of 9.27."]}, "run_times": {"this_property": ["r²SCAN single point with band energies, 6 runs (8 atoms, 2,048 k-points, spin-polarised): from 40 s (bands at 125 k-points) to 62 s (bands at 320 k-points) on 16 vCPUs (AMD EPYC), summing to 5.2 min.", "BoltzTraP2, band interpolation and Boltzmann transport, 3 runs (8 atoms, 18 bands): from 10 s (125 irreducible k-points) to 16 s (828 irreducible k-points) on 4 vCPUs (AMD EPYC), summing to 37 s.", "Together these used 86 vCPU-minutes."]}}